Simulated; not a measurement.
{"formula": "K4SnO4", "space_group": "P-1", "property": "point defect", "of": {"defect": "Ba on K's site", "site": ["K", "2i", 0.2573, 0.9129, 0.3314]}, "method": {"name": "HSE06 supercell at one k-point, with the atoms held where r²SCAN left them after a search in PBEsol, and corrected for its size", "program": "VASP 6.6.1, with our DFT code for the band gap and the permittivities, and pydefect 0.10.1 for the correction"}, "notes": ["Only the nearest neighbours are listed, so longer bonds may be left out.", "The remaining notes are on the crystal's structure and ground state.", "The gap in r²SCAN is typically 20 to 30% too narrow, by our tests."], "caution": "Some of these results are doubtful; see the notes after them.", "structure": {"cell": {"a": 6.502, "b": 6.516, "c": 9.736, "alpha": 71.77, "beta": 79.76, "gamma": 67.15}, "sites": [["K", "2i", 0.2224, 0.4604, 0.1157], ["K", "2i", 0.2417, 0.2622, 0.5258], ["K", "2i", 0.2573, 0.9129, 0.3314], ["K", "2i", 0.2746, 0.0112, 0.9409], ["Sn", "2i", 0.2785, 0.6549, 0.7467], ["O", "2i", 0.0327, 0.7964, 0.8787], ["O", "2i", 0.1324, 0.66, 0.585], ["O", "2i", 0.4641, 0.3419, 0.8544], ["O", "2i", 0.4679, 0.8468, 0.6921]], "relaxed_in": "r²SCAN", "starting_structure": "a measured one from the Crystallography Open Database"}, "values": {"host_band_gap_eV": 4.01, "stable_charges": [1, 0], "further_charges_may_be_stable": true, "transition_levels": [{"charges": "+1/0", "above_valence_band_eV": null, "below_conduction_band_eV": null}]}, "ground_state": {"method": "r²SCAN", "program": "our DFT code", "energy_above_hull_meV_per_atom": 0, "magnetic_order": "none"}, "notes_on_the_results": {"notes": ["Charges from +1 to −1 were calculated, in a supercell of 54 atoms whose images lie 10.7 Å apart. There, at one mean-value k-point, away from Γ, VASP relaxed 13 defect structures with PBEsol, and then, with r²SCAN, the best at each charge that the defect held. A relaxation stops, often at its first step in the second functional, once it is predicted to gain under 4 meV more in the first or 8 meV in the second, and that gain is counted. One that runs out of steps may have up to 50 meV left. The size correction (after Kumagai and Oba) uses a static permittivity of 6.7 to 8.1 by axis. Of three sites it is on the one that is lowest at a charge of +1, by 0.02 and 0.10 eV in PBEsol. Its other charges were started only there, and on another site its levels may differ. Of the four sites that K has, only three were calculated.", "VASP then ran HSE06 on two of the defect's structures and on the perfect cell, with the atoms held. Those are the states that were stable in r²SCAN or might become so, and the hybrid hasn't tested any other charge. The valence-band top is the perfect cell's highest level, moved by r²SCAN's step from its k-point to the true top, and the gap of 4.0 eV is HSE06's by our DFT code. These values leave out spin–orbit coupling, which hardly changes the ground state's gap.", "As the Fermi level rises through the gap, the defect's charge goes from +1 to 0. (+1/0) isn't settled: at a charge of 0, the study in r²SCAN, with self-interaction taken out, traps its electron, and the hybrid binds it less than that study does, and by under 0.6 eV if at all, on a structure from that study. It isn't known whether the defect can turn negative.", "Counting from the valence-band top, the study from r²SCAN's energies, in the same gap, has (+1/0) at 3.30 eV. That study's energy at a charge of 0 isn't plain r²SCAN's, whose self-interaction tends to spread a carrier. The trapped electron's energy is taken from its orbital, as calculated in the same structure without that carrier. Not all of that study's levels are settled.", "At a charge of +1, it has 5 O at 2.61 to 2.95 Å, where K had 5 O at 2.69 to 3.17 Å.", "With self-interaction taken out, the study in r²SCAN traps an electron 0.70 eV from the conduction-band bottom, at a charge of 0. Methods can differ by half an eV or more on such a carrier, even on one structure.", "At a charge of −1 the extra electrons spread widely from each of the search's usual starting structures that settled in PBEsol, whose conduction band lies too low. So four distorted starting structures were relaxed again at a k-point where that band lies 0.69 eV higher. The lowest structure that kept those electrons localised was relaxed in r²SCAN at the usual k-point, and kept them there too.", "These further numbers aren't settled. A state at a charge of 0 isn't counted, since a carrier is bound less than in r²SCAN with its self-interaction taken out. If it is counted, then by HSE06's own states, at +1 and 0, (+1/0) lies 0.20 eV inside the conduction band.", "No starting structure put a second electron into the first one's distortion, so a state with two may lie lower than any here, which would deepen its level or add one.", "HSE06 often makes so wide a gap too narrow, by a few tenths of an eV or, in the widest, by over 2 eV, so levels may lie further from one edge or both than is given, and one just inside the true gap may be missed."], "on_the_method": {"known_error": "Twenty donors' levels were 0.13 eV from measured ones on average, but the eight deeper than 0.1 eV were 0.3 off and the worst 1.2."}}, "run_times": {"this_property": ["Our DFT code, r²SCAN single point (18 atoms, 32 k-points): 11 s on 4 vCPUs (AMD EPYC 9R14).", "Our DFT code, HSE06 single point with band energies (18 atoms, 32 k-points, bands at 1 k-point): 6.8 min on 16 vCPUs (AMD EPYC).", "Our DFT code, r²SCAN single point with band energies (18 atoms, 60 k-points, bands at 4 k-points): 9 s on 16 vCPUs (AMD EPYC).", "Our DFT code, r²SCAN DFPT Γ-point phonons, permittivity and Born charges with their ground state (18 atoms, 32 k-points, further k-points of its own for the field's response): 52 s on 16 vCPUs (AMD EPYC).", "pydefect, finite-size charge corrections, 17 runs: 2 to 3 s each on 4 vCPUs, summing to 37 s.", "Its runs, timed or not, include those on the perfect crystal, and the semilocal search for the defect's structures."]}}